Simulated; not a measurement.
{"reaction": "[Zn(H₂O)₆]²⁺ + CH₂N₅⁻ ⇌ [Zn(CH₂N₅)(H₂O)₅]⁺ + H₂O", "what": "Binding of CH₂N₅⁻, to give Zn(II) with 1 × 5-aminotetrazolate, at a net charge of +1", "ligand": {"name": "5-aminotetrazolate", "as_a_neutral_molecule": "CH₃N₅", "SMILES_without_its_movable_protons,_and_with_its_donors_numbered": "Nc1[n-:1][n:2][n:3][n:4]1"}, "about": "An equilibrium in water at 25 °C and infinite dilution, of the sort that decides what wet etches, cleans and polishes dissolve and keep in solution. A complex here has one central atom, and is given in its lowest form found, with whatever number of bound waters that has. Ions and ligands are crossed to fill series, so many of these species would really precipitate, polymerise or react further, or form too slowly to be seen, and none of that is considered.", "series": ["Binding of CH₂N₅⁻, to give M(II) with 1 × 5-aminotetrazolate, at a net charge of +1", "Binding of L, with a charge of −1, to give Zn(II) with 1 × L, at a net charge of +1", "Binding of CH₂N₅⁻, to give Zn(II) with n × 5-aminotetrazolate, at a net charge of +2 − n"], "method": {"solvent": "There are two models of the water, both inside a continuum. The fuller one gives each solute 12 explicit outer waters, beyond any that are bound to its centre. The other has no outer waters. The continuum has no hydrogen bonds, and hydrates small or highly charged ions too weakly, so without outer waters a reaction that neutralises charge is often too favourable by many powers of ten.", "structures": "The learned potential OrbMol-v2, with a cheap continuum and corrections from DFT, searched the number of bound waters, the donors, the protons' places, the shape and the conformation. The lowest forms were then relaxed in B3LYP-D4 by PySCF, in C-PCM water with SMD's radii, with def2-SVP on H to F, def2-TZVP on heavier atoms (less the main groups' f functions), and diffuse functions on N, chalcogens and halogens. They were ranked by their free energy in ωB97M-V, the main method, less 8 kJ/mol for each bound water, which is our estimate of its gain from outer waters. The lowest was given outer waters, as were any close second and any likely form with one or two more bound waters, which may last only among outer ones. The lowest of those was then taken, by that method and the potential's vibrations, or by DFT's own where those were in doubt. It's used in every method. The model with no outer waters uses the form from which that cluster was begun, which needn't be its own lowest. Except under its clusters, a species is described below as it is with no outer waters.", "outer_waters": "The learned potential searched about 250 arrangements of the outer waters on that form, and B3LYP-D4 relaxed the whole of the likeliest cluster in which the solute keeps its protons and ligands. Its vibrations are from one-sided differences of DFT's forces, less the potential's estimate of their anharmonic error. A solute X has the chemical potential of X(H₂O)₁₂, less that of (H₂O)₁₂ at a twelfth of the liquid's concentration. One minimum so stands for the liquid's many arrangements. Bound waters may come off as it relaxes, which leaves more than 12 outer ones, and those further ones are subtracted at water's own chemical potential. The solute's conformation isn't searched again among the waters, so it may keep an inner hydrogen bond that they would really open. A free ligand, or an ion with only water's ligands, usually has the mean of two or three independent searches. Any CCSD(T) value with outer waters is ωB97M-V's, plus what CCSD(T) changes in the reaction without them, in which each proton is for this counted as H₃O⁺ less H₂O. There is none if a species has another form among the waters.", "free_energies": "All methods share the terms for nuclear motion: a rigid rotor with B3LYP-D4's unscaled harmonic vibrations, from differences of its forces, with Grimme's free-rotor entropy for modes under about 100 cm⁻¹. Small imaginary wavenumbers, which waters' nearly free turns often give, count as real. The terms include the spin's multiplicity and the symmetry number, which for a complex and its clusters is that of its donors on the nearest ideal polyhedron, halved if it's chiral and its ligand isn't. A linear complex has the whole molecule's, if that is larger. Other forms, conformers and orbital degeneracy aren't counted. Solutes are at 1 mol/L, and water is the pure liquid.", "energies": "Final energies are single points by PySCF, in the def2-TZVPD basis with density fitting, in SMD's continuum of water at 25 °C, with SMD18's radii for Br and I and at least 2 Å for each metal. Elements past Kr have def2's scalar-relativistic core potentials, and there is no other relativity, no spin–orbit coupling and no counterpoise correction. The second continuum is C-PCM, with 1.2 times the van der Waals radii (1.32 Å for H, and at least 2.4 Å for metals) and no surface tensions. The values in a vacuum are on the same structures. There most ions with two or more negative charges don't bind their last electrons, which only the basis holds in. CCSD(T) is a composite estimate of its basis limit in a vacuum, with ωB97M-V's solvation energy added: Hartree–Fock in quadruple zeta, MP2's correlation extrapolated from triple and quadruple zeta (both by PySCF), and Psi4's DLPNO-CCSD(T) less its local MP2 in triple zeta, with its normal cut-offs, but for a tight one on pairs and looser ones on triples. The bases are jun-cc-pV(n+d)Z for H, B to F and Al to Cl, cc-pwCVnZ for the d block, and aug-cc-pwCVnZ less its highest diffuse shell for the heavier p block, with core potentials from Cu on. The d block's outer cores and the heavier p block's d shells are correlated, and other cores are frozen. On 14 small reactions of ours, the local approximation was 0.014 eV (0.6% of their mean size) from canonical CCSD(T) on average, and at most 0.04 eV (3%), and bound every complex a little too weakly.", "water": "With outer waters, a water molecule's chemical potential is the step from (H₂O)₁₂ to (H₂O)₁₃, by the means of about 16 searches of each. Without them, it's that of one molecule in the continuum, at 55.34 mol/L.", "properties": "Charges, spins and Wiberg's bond orders are of ωB97M-V's orbitals in SMD, in intrinsic atomic orbitals that are built on the free atoms' Hartree–Fock orbitals. The frontier levels are that calculation's too, where the lowest empty one is often a diffuse state, and the dipole is about the centre of mass.", "tests": "Of 464 species that were searched again with twice the starts, 13 came out over 14 kJ/mol lower with outer waters, which is 2.5 powers of ten in a constant, and 13 as much higher. The largest fall was 25 kJ/mol. Of 925 searches of outer waters on ions that had several, 1 ended over 25 kJ/mol above their middle one, or the lower of two. Such a stray is left out, but wouldn't be noticed in a complex with a ligand, which nearly always has only one. In 189 reactions with no outer waters, ωB97M-V/def2-QZVPPD was 2.9 kJ/mol from the main method on average (4.2% of their free energies' mean size). In 189 reactions with no outer waters, ωB97M-V by Psi4 was 0.9 kJ/mol from the main method on average (1.3% of their free energies' mean size).", "runs": "The runs below include those on rival forms, whose warnings needn't apply to the forms that are used."}, "free_energy's_parts_kJ_per_mol": {"ωB97M-V energy in a vacuum": -842.0, "ωB97M-V SMD solvation": 781.8, "B3LYP-D4 nuclear motion, with spin and symmetry": 32.3, "total with no outer waters": -27.9, "ωB97M-V change to the model with outer waters": 15.0, "total with 12 outer waters": -12.9}, "species": [{"species": "[Zn(H₂O)₆]²⁺", "spin": "singlet", "coordination_number": 6, "shape": "octahedral", "bonds_to_the_centre": [{"donor": "H₂O", "B3LYP-D4_lengths_Å": [2.12, 2.12, 2.121, 2.125, 2.128, 2.128], "ωB97M-V_bond_orders": [0.11, 0.11, 0.11, 0.11, 0.11, 0.11]}], "ωB97M-V_charges_e": {"Zn": 1.58, "H₂O, on average": 0.07}, "most_positive_proton": {"on": "O", "ωB97M-V_charge_e": 0.436, "B3LYP-D4_bond_length_Å": 0.971}, "ωB97M-V_levels_eV": {"highest filled": -12.048, "lowest empty": 0.319}, "ωB97M-V_dipole_D": 6.14, "ωB97M-V_SMD_solvation_energy_kJ_per_mol": -912.2, "CCSD_T1_diagnostic": 0.0096, "B3LYP-D4_zero_point_energy_kJ_per_mol": 382.4, "B3LYP-D4_symmetric_stretch_of_the_bonds_to_the_centre_cm⁻¹": 347, "symmetry_number": 24, "searched": {"relaxations by the learned potential": 264, "constitutions ranked by DFT": 9, "forms that DFT began to relax": 6}, "other_forms": [{"form": "[Zn(H₂O)₅]²⁺", "spin": "singlet", "shape": "trigonal bipyramidal", "donors": {"H₂O": 5}}], "its_clusters_with_outer_waters": [{"hydrogen_bonds_given_to_the_outer_waters": 12, "hydrogen_bonds_taken_from_them": 5, "ωB97M-V_charge_on_them_e": 0.56, "B3LYP-D4_bonds_to_the_centre_Å": {"H₂O": [2.102, 2.126, 2.15, 2.161, 2.169, 2.171]}, "ωB97M-V_chemical_potential_less_that_with_no_outer_waters_kJ_per_mol": -14.2}, {"hydrogen_bonds_given_to_the_outer_waters": 12, "hydrogen_bonds_taken_from_them": 5, "ωB97M-V_charge_on_them_e": 0.54, "B3LYP-D4_bonds_to_the_centre_Å": {"H₂O": [2.125, 2.137, 2.139, 2.141, 2.162, 2.184]}, "ωB97M-V_chemical_potential_less_that_with_no_outer_waters_kJ_per_mol": -15.3}, {"hydrogen_bonds_given_to_the_outer_waters": 11, "hydrogen_bonds_taken_from_them": 4, "ωB97M-V_charge_on_them_e": 0.56, "B3LYP-D4_bonds_to_the_centre_Å": {"H₂O": [2.119, 2.123, 2.126, 2.138, 2.162, 2.198]}, "ωB97M-V_chemical_potential_less_that_with_no_outer_waters_kJ_per_mol": -17.9}]}, {"species": "CH₂N₅⁻", "spin": "singlet", "most_positive_proton": {"on": "N", "ωB97M-V_charge_e": 0.323, "B3LYP-D4_bond_length_Å": 1.018}, "ωB97M-V_most_negative_donor's_charge_e": -0.46, "ωB97M-V_levels_eV": {"highest filled": -8.246, "lowest empty": 1.527}, "ωB97M-V_dipole_D": 6.86, "ωB97M-V_SMD_solvation_energy_kJ_per_mol": -283.6, "CCSD_T1_diagnostic": 0.0136, "B3LYP-D4_zero_point_energy_kJ_per_mol": 131.9, "symmetry_number": 1, "searched": {"relaxations by the learned potential": 176, "constitutions ranked by DFT": 1, "forms that DFT began to relax": 3}, "its_clusters_with_outer_waters": [{"hydrogen_bonds_given_to_the_outer_waters": 1, "hydrogen_bonds_taken_from_them": 5, "ωB97M-V_charge_on_them_e": -0.41, "ωB97M-V_chemical_potential_less_that_with_no_outer_waters_kJ_per_mol": 4.0}, {"hydrogen_bonds_given_to_the_outer_waters": 1, "hydrogen_bonds_taken_from_them": 6, "ωB97M-V_charge_on_them_e": -0.39, "ωB97M-V_chemical_potential_less_that_with_no_outer_waters_kJ_per_mol": 0.6}, {"hydrogen_bonds_given_to_the_outer_waters": 2, "hydrogen_bonds_taken_from_them": 6, "ωB97M-V_charge_on_them_e": -0.38, "ωB97M-V_chemical_potential_less_that_with_no_outer_waters_kJ_per_mol": 3.7}]}, {"species": "[Zn(CH₂N₅)(H₂O)₅]⁺", "spin": "singlet", "coordination_number": 6, "shape": "octahedral", "opposite_each_other": ["H₂O and H₂O", "H₂O and H₂O", "H₂O and ring N (like atom 1) of CH₂N₅"], "bonds_to_the_centre": [{"donor": "ring N (like atom 1) of CH₂N₅", "B3LYP-D4_lengths_Å": [2.068], "ωB97M-V_bond_orders": [0.18]}, {"donor": "H₂O", "B3LYP-D4_lengths_Å": [2.122, 2.15, 2.154, 2.177, 2.182], "ωB97M-V_bond_orders": [0.12, 0.1, 0.1, 0.1, 0.09]}], "ωB97M-V_charges_e": {"Zn": 1.56, "CH₂N₅": -0.78, "H₂O, on average": 0.04}, "most_positive_proton": {"on": "O", "ωB97M-V_charge_e": 0.435, "B3LYP-D4_bond_length_Å": 0.971}, "ωB97M-V_levels_eV": {"highest filled": -9.413, "lowest empty": 0.454}, "ωB97M-V_dipole_D": 15.72, "ωB97M-V_SMD_solvation_energy_kJ_per_mol": -383.2, "CCSD_T1_diagnostic": 0.0114, "B3LYP-D4_zero_point_energy_kJ_per_mol": 462.7, "symmetry_number": 4, "searched": {"relaxations by the learned potential": 660, "constitutions ranked by DFT": 86, "forms that DFT began to relax": 11}, "other_forms": [{"form": "[Zn(CH₂N₅)(H₂O)₄]⁺", "spin": "singlet", "shape": "trigonal bipyramidal", "donors": {"ring N (like atom 1) of CH₂N₅": 1, "H₂O": 4}}, {"form": "[Zn(CH₂N₅)(H₂O)₃]⁺", "spin": "singlet", "shape": "tetrahedral", "donors": {"ring N (like atom 1) of CH₂N₅": 1, "H₂O": 3}}], "B3LYP-D4_harmonic_wavenumbers_cm⁻¹": "19 33 42 50 75 98 104 119 124 130 134 145 158 170 174 196 217 258 270 284 288 295 309 333 396 399 420 428 459 485 539 551 570 603 701 718 738 750 849 852 1057 1136 1152 1164 1194 1310 1473 1550 1576 1581 1584 1592 1594 1616 3344 3494 3553 3585 3748 3750 3751 3797 3798 3822 3826 3828", "B3LYP-D4_atoms_Å": "Zn 0.000 0.000 0.000; N -1.610 -0.834 -3.035; C -2.063 -1.446 -1.866; N -2.935 -2.453 -1.780; N -3.026 -2.727 -0.466; N -2.257 -1.927 0.211; N -1.620 -1.109 -0.647; H -1.931 -1.327 -3.869; H -1.902 0.144 -3.097; O -0.816 -0.303 1.995; O 0.862 0.005 -1.970; O -0.991 1.889 -0.292; O 1.616 1.171 0.722; O 1.285 -1.722 0.380; H -1.447 -1.040 1.847; H -0.183 -0.624 2.658; H 1.106 0.885 -2.297; H 0.156 -0.322 -2.583; H -0.716 2.615 0.291; H -1.957 1.842 -0.205; H 1.380 1.856 1.369; H 2.304 0.637 1.153; H 1.660 -2.086 -0.439; H 0.819 -2.465 0.797", "its_clusters_with_outer_waters": [{"hydrogen_bonds_given_to_the_outer_waters": 8, "hydrogen_bonds_taken_from_them": 6, "ωB97M-V_charge_on_them_e": 0.13, "B3LYP-D4_bonds_to_the_centre_Å": {"ring N (like atom 1) of CH₂N₅": [2.093], "H₂O": [2.085, 2.145, 2.178, 2.184, 2.274]}, "ωB97M-V_chemical_potential_less_that_with_no_outer_waters_kJ_per_mol": -7.1}], "the_first_cluster's_B3LYP-D4_atoms_Å": "Zn 0.000 0.000 0.000; N -2.212 -0.725 -2.542; C -2.079 -1.697 -1.575; N -2.663 -2.898 -1.579; N -2.205 -3.520 -0.481; N -1.387 -2.744 0.156; N -1.268 -1.585 -0.510; H -2.926 -0.936 -3.237; H -2.322 0.216 -2.159; O -0.600 -0.029 2.100; O 0.569 -0.063 -2.201; O -1.659 1.374 -0.327; O 1.245 1.672 0.003; O 1.661 -1.207 0.621; H -1.591 -0.021 2.076; H -0.343 -0.895 2.483; H 0.843 0.815 -2.512; H -0.232 -0.290 -2.720; H -1.390 2.252 0.032; H -2.374 1.063 0.279; H 0.793 2.472 0.366; H 2.097 1.537 0.487; H 2.096 -1.639 -0.152; H 1.359 -1.906 1.246; O -5.833 -1.047 -1.630; H -5.608 -1.867 -2.138; H -5.232 -0.371 -1.977; O -0.528 6.276 0.744; H -1.253 6.608 0.192; H 0.274 6.641 0.337; O -0.485 3.520 0.924; H -0.461 3.281 1.881; H -0.499 4.503 0.862; O 0.210 -2.674 2.386; H -0.435 -2.918 1.670; H 0.305 -3.443 2.966; O -3.245 0.273 1.629; H -3.736 0.860 2.223; H -3.875 -0.466 1.392; O 2.755 -1.696 -1.813; H 2.850 -2.496 -2.352; H 1.979 -1.209 -2.171; O 3.546 0.792 1.174; H 4.070 0.644 0.352; H 2.991 -0.015 1.223; O -5.014 -1.608 0.960; H -5.306 -1.441 0.032; H -4.809 -2.569 1.008; O -4.425 -4.365 1.023; H -4.182 -4.690 1.903; H -3.573 -4.287 0.535; O -5.064 -3.400 -2.822; H -4.952 -3.376 -3.784; H -4.145 -3.313 -2.446; O 4.780 0.127 -1.240; H 4.104 -0.528 -1.531; H 4.741 0.835 -1.901; O -0.316 2.395 3.428; H 0.565 2.503 3.817; H -0.318 1.487 3.045"}], "run_times": ["a search by a learned potential (OrbMol-v2, with a cheap continuum), with single points by B3LYP-D4 in C-PCM water in PySCF, 3 runs (3 to 22 atoms): 18 to 226 s each on 8 vCPUs (AMD EPYC).", "relaxation of the likeliest forms by B3LYP-D4 in C-PCM water, in PySCF, 4 runs (18 to 24 atoms): 136 to 1,085 s each on 8 vCPUs (AMD EPYC, Intel Xeon).", "a search by a learned potential (OrbMol-v2, with a cheap continuum), with single points and forces by B3LYP-D4 in C-PCM water in PySCF (19 atoms): 164 s on 8 vCPUs (AMD EPYC).", "relaxation of the likeliest forms by B3LYP-D4 in C-PCM water, in PySCF, 2 runs (3 to 8 atoms): 17 to 67 s each on 4 vCPUs (AMD EPYC).", "vibrations by B3LYP-D4 in C-PCM water, in PySCF, 2 runs (3 to 8 atoms): 5 to 66 s each on 4 vCPUs (AMD EPYC).", "def2-TZVPD single points in PySCF, in four functionals in SMD water, and in ωB97M-V also in C-PCM and a vacuum, 11 runs (3 to 24 atoms): 11 to 894 s each on 4 vCPUs (AMD EPYC, Intel Xeon).", "vibrations by B3LYP-D4 in C-PCM water, in PySCF, 5 runs (16 to 24 atoms): 155 to 692 s each on 16 vCPUs (AMD EPYC, Intel Xeon).", "a search of outer waters by a learned potential (OrbMol-v2, with a cheap continuum), 7 runs (44 to 60 atoms): 732 to 1,493 s each on 32 vCPUs (AMD EPYC).", "relaxation with outer waters by B3LYP-D4 in C-PCM water, in PySCF, 7 runs (44 to 60 atoms): 413 to 1,238 s each on 16 vCPUs (AMD EPYC, Intel Xeon).", "vibrations with outer waters by B3LYP-D4 in C-PCM water, in PySCF, 12 runs (44 to 60 atoms): 1,327 to 2,543 s each on 32 vCPUs (AMD EPYC, Intel Xeon).", "def2-TZVPD single points in PySCF, in three functionals in SMD water, 6 runs (44 to 55 atoms): 691 to 1,275 s each on 16 vCPUs (AMD EPYC, Intel Xeon).", "a search by a learned potential (OrbMol-v2, with a cheap continuum), with single points by B3LYP-D4 in C-PCM water in PySCF (24 atoms): 499 s on 16 vCPUs (AMD EPYC).", "a search by a learned potential (OrbMol-v2, with a cheap continuum), with single points and forces by B3LYP-D4 in C-PCM water in PySCF, 2 runs (24 atoms): 523 to 541 s each on 16 vCPUs (AMD EPYC).", "def2-TZVPD single points in PySCF, in three functionals in SMD water (60 atoms): 992 s on 32 vCPUs (AMD EPYC)."]}